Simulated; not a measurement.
{"formula": "GdI4", "space_group": "C2/m", "property": "relaxed structure and formation energy", "method": {"name": "r²SCAN+rVV10", "program": "our DFT code", "known_error": "On layered crystals in our tests, it missed measured formation enthalpies by 0.08 eV per atom and volumes by 1.9% on average. Its competing phases and elements may have used any of our builds. Put on one zero, their energies agreed within 0.13 meV per atom in nine of ten, but about one magnetic run in fifty ended in another state."}, "notes": ["The values with spin–orbit coupling rest on a further run, with no atom moved and the spins started along c. All the others leave it out. In our tests on six compounds, our DFT code and VASP differed by 0.01 eV per atom on average in the coupling's effect on the formation energy.", "The hull is built from a list of measured and predicted phases of these elements, in the same method. Most of those were relaxed by a learned potential and then loosely by DFT, which in a few left the potential's cell as it was.", "A label such as I1 counts that element's sites, in the structure's order.", "The gap of a halide in r²SCAN+rVV10 is typically 25 to 35% too narrow, by our tests.", "With spin–orbit coupling a gap in r²SCAN+rVV10 is usually too narrow, so it needn't be nearer the real one than the gap without.", "r²SCAN+rVV10 can choose the wrong magnetic order, or give one to a crystal that really has none."], "caution": "Some of these results are doubtful; see the notes after them.", "values": {"formation_energy_eV_per_atom": -1.204, "energy_above_hull_meV_per_atom": 71, "cohesive_energy_eV_per_atom": 3.22, "band_gap_eV": 1.59, "gap_is_direct": true, "least_direct_gap_eV": 1.59, "density_g_per_cm3": 4.35, "volume_Å3_per_atom": 50.75, "magnetic_order": "antiferromagnetic", "kind_of_order_is_decided_in_this_method": true, "net_moment_μB_per_formula_unit": 0.0, "formation_energy_with_spin_orbit_eV_per_atom": -1.19, "band_gap_with_spin_orbit_eV": 1.42, "dimensions_of_bonding": 2, "is_polar": false, "nearest_neighbours_Å": {"I–I": 2.67, "Gd–I": 3.04}, "neighbours": {"Gd": "6 I (2 at 3.04, 2 at 3.05 and 2 at 3.06 Å) [GdI₆ octahedron, angles 88 to 94°]", "I1": "2 Gd at 3.06 Å (92° apart)", "I2": "1 I at 2.67 Å", "I3": "2 Gd at 3.04 and 3.05 Å (92° apart)"}, "lowest_mixture_of_other_formulas": [{"formula": "GdI3", "space_group": "R-3", "share_of_atoms": 0.8, "formation_energy_eV_per_atom": -1.594, "structure_is_by_analogy": true}, {"formula": "I2", "share_of_atoms": 0.2}], "energy_above_that_mixture_meV_per_atom": 71}, "structure": {"cell": {"a": 7.617, "b": 13.097, "c": 10.395, "beta": 101.83}, "sites": [["Gd", "4g", 0, 0.1684, 0], ["I", "4i", 0.107, 0, 0.8274], ["I", "4i", 0.3309, 0, 0.5174], ["I", "8j", 0.126, 0.327, 0.8248]], "relaxed_in": "r²SCAN+rVV10", "before_relaxation": {"source": "a calculated one from the Open Quantum Materials Database", "space_group": "C2/m", "cell": {"a": 8.012, "b": 13.561, "c": 9.792, "beta": 96.92}, "sites": [["Gd", "4g", 0, 0.1736, 0], ["I", "4i", 0.0841, 0, 0.8144], ["I", "4i", 0.3597, 0, 0.567], ["I", "8j", 0.1666, 0.3107, 0.8108]]}}, "notes_on_the_results": {"notes": ["DFT reaches this structure both by itself and after a learned potential has taken the relaxation's first steps. No distortion of lower symmetry was looked for, except any that an order of spins or orbitals brings, so the crystal may be unstable against one.", "The crystal's relaxation moved far from the starting structure.", "Through its 6 I, Gd shares edges with 3 Gd.", "The strongest bonds, judged by their lengths, form layers and separate I₂ groups, and the shortest contact between those is I–I at 3.94 Å.", "The formation energy is relative to ferromagnetic hcp Gd and solid I₂.", "The band gap is direct, at a point near k = (0.49, 0, 0.03). The conduction bands are as low at the zone-boundary point k = (0.5, 0.5, 0), to within 0.01 eV. Here k is in the reciprocal axes of the conventional cell."]}, "run_times": {"relaxation_and_ground_state": ["The learned potential PET-OMat, first guess at the structure, which DFT may not use (10 atoms): 12 s on 4 vCPUs (AMD EPYC).", "Our DFT code, r²SCAN+rVV10 single point, 10 runs (spin-polarised): from 20 s (10 atoms, 12 k-points, light settings) to 36 s (10 atoms, 18 k-points) on 4 vCPUs (Intel Xeon), summing to 4.2 min.", "Our DFT code, r²SCAN+rVV10 single point, 15 runs (spin-polarised, light settings): from 10 s (20 atoms, 9 k-points) to 21 s (20 atoms, 24 k-points) on 16 vCPUs (Intel Xeon), summing to 3.3 min.", "Our DFT code, r²SCAN+rVV10 relaxation, 8 runs (10 atoms, spin-polarised): from 7 s (12 k-points, 2 steps) to 80 s (18 k-points, 11 steps) on 16 vCPUs, summing to 4.4 min.", "Our DFT code, r²SCAN+rVV10 single point with band energies, 4 runs (10 atoms, spin-polarised): from 18 s (12 k-points, bands at 13 k-points) to 74 s (81 k-points, bands at 53 k-points) on 16 vCPUs (Intel Xeon), summing to 3.4 min.", "Our DFT code, r²SCAN+rVV10+SOC single point with band energies, 2 runs (10 atoms, 12 k-points): 54 s (bands at 13 k-points) and 73 s (with a search for the band edges over many further k-points) on 16 vCPUs (Intel Xeon).", "Together these used 3.8 vCPU-hours."]}}